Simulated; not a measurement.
{"formula": "WMoB", "space_group": "Fmmm", "property": "optical response and colour of a metal", "method": {"name": "r²SCAN", "program": "dft", "known_error": "In our tests on 21 metals, its reflectance near 633 nm missed the measured one by 4 percentage points in the median, but by 19 to 28 in copper, TiN and AuAl₂, and in an earlier test by 38 in VN."}, "notes": ["The spectrum is that of independent particles, without local fields or spin–orbit coupling. The free electrons' damping isn't calculated, but taken as 0.1 eV. The transitions between bands are smeared by 0.1 eV, and their lifetimes, which would smooth peaks and dips, are left out.", "A reflectance is a flat surface's at normal incidence, and the colour is that of its mirror reflection in daylight. They and ε are means over polarisations. The film is free-standing and has that mean ε, and the sunlight is AM1.5G. The sphere is far smaller than the wavelength, and a value for a range is a mean over photon energy.", "The lowest plasmon is taken as the first energy at which ε₁ rises through zero with an ε₂ under 2, or under 5 if that zero is sharp."], "values": {"unscreened_plasma_energy_of_free_electrons_eV": 5.88, "least_unscreened_plasma_energy_over_polarisations_eV": 5.54, "polarisation_of_plasmon_and_onset": "along a", "lowest_plasmon_eV": null, "interband_onset_eV": null, "reflectance_percent": {"450 nm": 53, "550 nm": 53, "633 nm": 52, "650 nm": 52}, "permittivity_at_633_nm": {"ε1": 6.0, "ε2": 23}, "interband_ε2": {"0.5 eV": 63, "0.75 eV": 33, "1 eV": 22, "1.25 eV": 24, "1.5 eV": 25, "2 eV": 23, "3 eV": 19, "5 eV": 15}, "colour_CIELAB": {"L*": 78, "a*": -1, "b*": 0, "C*": 1}, "sunlight_absorbed_by_an_opaque_piece_percent": 40, "daylight_through_a_10_nm_film_percent": 18, "width_of_hyperbolic_range_eV": 0.0, "absorption_of_a_small_sphere_in_water_um2_per_um3": {"400 to 700 nm": 11, "700 to 1350 nm": 5.4}, "mean_interband_ε2_from_800_to_2500_nm": 30}, "structure": {"cell": {"a": 4.754, "b": 7.811, "c": 7.89}, "sites": [["W", "8i", 0, 0, 0.1693], ["Mo", "8h", 0, 0.3293, 0], ["B", "8f", 0.25, 0.25, 0.25]], "relaxed_in": "r²SCAN", "starting_structure": "a calculated one from the Materials Project"}, "ground_state": {"method": "r²SCAN", "program": "dft", "energy_above_hull_meV_per_atom": 49, "magnetic_order": "none"}, "notes_on_the_results": {"notes": ["The free electrons' plasma energy is 5.88 eV (6.4 along a, 5.5 along b and 5.7 along c). The plasmon is given for light polarised along a, where the crystal conducts best. That polarisation's ε₁ first rises through zero at 1.78 eV, but with an ε₂ of 15 that is too damped to count as a plasmon. That polarisation has no plasmon up to 24 eV.", "For light polarised along a, the ε₂ of the transitions between bands is already over 1 at 0.3 eV, the lowest energy that is looked at, so no onset is given.", "At 633 nm, depending on the polarisation, it reflects 46% along a, 56% along b and 53% along c, a contrast of 10 points.", "The absorption of a small sphere of it in water has no strong, clear peak between 0.5 and 5 eV, but rises to 36 μm² per μm³ by 5 eV. The sphere's plasmon needs ε₁ near −3.5 and a small ε₂.", "From 3.24 eV to 4.78 eV, ε₁ is negative for one polarisation and positive for another, and that is the widest of several such stretches. But to count as hyperbolic it has to be larger in size than ε₂ in both, and no such range is 0.05 eV wide. Within that stretch it comes nearest at 3.80 eV, where ε is 7.2 + 19i along a, −3.0 + 17i along b and −1.7 + 16i along c."]}, "run_times": {"this_property": ["r²SCAN single point with independent-particle optics (6 atoms, 768 k-points, 384-point k-mesh for the optics, 78 bands, k·p interpolation between the k-points): 44 s on 4 vCPUs (AMD EPYC)."]}}